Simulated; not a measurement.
{"formula": "BaAu2P4", "space_group": "Fddd", "property": "point defect", "of": {"defect": "interstitial H"}, "method": {"name": "DD-RSH-CAM supercell at one k-point, with the atoms held where r²SCAN left them after a search in PBEsol, and corrected for its size", "program": "VASP 6.6.1, with our DFT code for the band gap and the permittivities, and pydefect 0.10.1 for the correction", "known_error": "Hydrogen's levels were 0.13 eV from measured ones on average in eight semiconductors."}, "notes": ["Charges from +1 to −1 were calculated, in a supercell of 56 atoms whose images lie 11.1 Å apart. There, at one mean-value k-point, away from Γ, VASP relaxed ten defect structures with PBEsol, and then, with r²SCAN, the best at each charge that the defect held. A relaxation stops, often at its first step in the second functional, once it is predicted to gain under 4 meV more in the first or 8 meV in the second, and that gain is counted. One that runs out of steps may have up to 50 meV left. The size correction (after Kumagai and Oba) uses a static permittivity of 14 to 24 by axis.", "Only its likeliest places were calculated, so a lower one may have been missed. Only the nearest neighbours are listed, so longer bonds may be left out.", "A shallow level's depth isn't the hybrid's own, since the model takes its mass and permittivity from the study in r²SCAN."], "caution": "The crystal's structure or ground state is in some doubt; see the notes after the results.", "structure": {"origin_choice": 2, "cell": {"a": 6.456, "b": 9.061, "c": 22.313}, "sites": [["Ba", "8a", 0.125, 0.125, 0.125], ["Au", "16g", 0.125, 0.125, 0.2892], ["P", "32h", 0.0638, 0.0116, 0.546]], "relaxed_in": "r²SCAN", "starting_structure": "a measured one from the Crystallography Open Database"}, "values": {"host_band_gap_eV": 0.65, "stable_charges": [1, 0], "transition_levels": [{"charges": "+1/0", "above_valence_band_eV": 0.64, "below_conduction_band_eV": 0.01, "kind": "shallow donor"}]}, "ground_state": {"method": "r²SCAN", "program": "our DFT code", "energy_above_hull_meV_per_atom": 0, "magnetic_order": "none"}, "notes_on_the_results": {"notes": ["VASP then ran DD-RSH-CAM on three of the defect's structures and on the perfect cell, with the atoms held. Those are the states that were stable in r²SCAN or might become so, and the hybrid hasn't tested any other charge. The valence-band top is the perfect cell's highest level, moved by r²SCAN's step from its k-point to the true top, and the gap of 0.6 eV is DD-RSH-CAM's by our DFT code. These values leave out spin–orbit coupling, which widens the ground state's gap by 0.05 eV. DD-RSH-CAM's share of exact exchange falls from 100% at short range to 9% at long range, which is the inverse of the crystal's electronic permittivity, and is half way between at 0.4 Å. Where a band edge is made of d levels whose shell isn't full, DD-RSH-CAM's gap can be far too wide: by 1 to 3 eV in the monoxides from MnO to NiO (Liu et al., 2020, J. Phys.: Condens. Matter 32, 015502). In our tests it is 0.7 eV too wide in TiO₂, whose shell is empty, and in LiCoO₂, whose cobalt has no moment, it is 6.5 eV where HSE06 gives 4.2.", "As the Fermi level rises through the gap, the defect's charge goes from +1 to 0. (+1/0) is shallow: no deeper state of its electron was found, and a hydrogen-like model with a calculated band mass of 0.33 free-electron masses binds it by roughly 0.012 eV. No negative state was found to be stable in the gap (though the crossing (+1/−1) lies only 0.06 eV inside the conduction band).", "Counting from the valence-band top, the study from r²SCAN's energies, in HSE06's gap of 0.7 eV, has (+1/−1) at 0.67 eV. That puts (+1/−1) 0.01 eV below HSE06's conduction-band bottom.", "At a charge of +1, it has 1 P at 1.42 Å.", "The remaining notes are on the crystal's structure and ground state.", "In r²SCAN, a gap as narrow as this crystal's is often half the real one, or less."]}, "run_times": {"this_property": ["Our DFT code, r²SCAN DFPT permittivity and Born charges with their ground state (14 atoms, 96 k-points, 280-point k-mesh for the density and further k-points of its own for the field's response): 66 s on 16 vCPUs (AMD EPYC).", "Our DFT code, RPA@r²SCAN dielectric matrix at one q-point with its ground state (14 atoms, 3 k-points, 1,361 empty bands, 150 eV screening cutoff): 34 s on 16 vCPUs (AMD EPYC).", "Our DFT code, DD-RSH-CAM single point (14 atoms, 63 k-points): 2.7 min on 16 vCPUs (AMD EPYC).", "Our DFT code, DD-RSH-CAM's screened stand-in single point with band energies (14 atoms, 63 k-points, bands at 5 k-points): 3.9 min on 16 vCPUs (AMD EPYC).", "Our DFT code, r²SCAN single point (14 atoms, 32 k-points): 8 s on 4 vCPUs (AMD EPYC).", "Our DFT code, HSE06 single point with band energies (14 atoms, 63 k-points, bands at 5 k-points): 3.9 min on 16 vCPUs (AMD EPYC).", "Our DFT code, r²SCAN single point with band energies (14 atoms, 72 k-points, bands at 4 k-points): 14 s on 4 vCPUs (AMD EPYC).", "Our DFT code, r²SCAN DFPT Γ-point phonons, permittivity and Born charges with their ground state (14 atoms, 96 k-points, 280-point k-mesh for the density and further k-points of its own for the field's response): 2.0 min on 16 vCPUs (AMD EPYC).", "Our DFT code, r²SCAN DFPT Γ-point phonons with their ground state (14 atoms, 297 k-points): 1.8 min on 16 vCPUs (AMD EPYC).", "pydefect, finite-size charge corrections, 12 runs: 2 to 3 s each on 4 vCPUs, summing to 30 s.", "Its runs, timed or not, include those on the perfect crystal, and the semilocal search for the defect's structures."]}}